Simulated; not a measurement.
{"formula": "Mg3Ir2Si", "space_group": "Fd-3m", "property": "optical response and colour of a metal", "method": {"name": "r²SCAN", "program": "dft", "known_error": "In our tests on 21 metals, its reflectance near 633 nm missed the measured one by 4 percentage points in the median, but by 19 to 28 in copper, TiN and AuAl₂, and in an earlier test by 38 in VN."}, "notes": ["The spectrum is that of independent particles, without local fields or spin–orbit coupling. The free electrons' damping isn't calculated, but taken as 0.1 eV. The transitions between bands are smeared by 0.1 eV, and their lifetimes, which would smooth peaks and dips, are left out.", "A reflectance is a flat surface's at normal incidence, and the colour is that of its mirror reflection in daylight. They and ε are means over polarisations. The film is free-standing and has that mean ε, and the sunlight is AM1.5G. The sphere is far smaller than the wavelength, and a value for a range is a mean over photon energy. The dip is the lowest clear local minimum from 390 to 750 nm, and its place is only rough.", "The lowest plasmon is taken as the first energy at which ε₁ rises through zero with an ε₂ under 2, or under 5 if that zero is sharp. The strongest peak of energy loss can lie far higher. Over 8 eV ε₁ often grazes zero, so the plasmon can be many eV wide, and another zero could have counted. Its energy hasn't been tested against measurement."], "structure": {"origin_choice": 2, "cell": {"a": 11.582}, "sites": [["Mg", "48f", 0.4254, 0.125, 0.125], ["Ir", "32e", 0.2117, 0.2117, 0.2117], ["Si", "16c", 0, 0, 0]], "relaxed_in": "r²SCAN", "starting_structure": "a guess, made by putting other elements into another crystal's structure, and relaxing or resizing it with learned potentials"}, "values": {"unscreened_plasma_energy_of_free_electrons_eV": 2.89, "lowest_plasmon_eV": 19.39, "interband_onset_eV": null, "reflectance_percent": {"450 nm": 48, "550 nm": 49, "633 nm": 50, "650 nm": 50}, "permittivity_at_633_nm": {"ε1": 7.2, "ε2": 21}, "dip_in_reflectance": {"wavelength_nm": 500, "reflectance_percent": 45}, "interband_ε2": {"0.5 eV": 36, "0.75 eV": 30, "1 eV": 24, "1.25 eV": 22, "1.5 eV": 20, "2 eV": 21, "3 eV": 23, "5 eV": 7.0}, "colour_CIELAB": {"L*": 75, "a*": 4, "b*": 0, "C*": 4}, "sunlight_absorbed_by_an_opaque_piece_percent": 48, "daylight_through_a_10_nm_film_percent": 25, "absorption_of_a_small_sphere_in_water_um2_per_um3": {"400 to 700 nm": 12, "700 to 1350 nm": 5.7}, "mean_interband_ε2_from_800_to_2500_nm": 26}, "ground_state": {"method": "r²SCAN", "program": "dft", "energy_above_hull_meV_per_atom": 0, "magnetic_order": "none"}, "notes_on_the_results": {"notes": ["The mean ε₁ first rises through zero at 0.81 eV, but with an ε₂ of 30 that is too damped to count as a plasmon. The lowest zero that is sharp, or has little loss, is the plasmon at 19.39 eV.", "Up to 8 eV, the mean ε₂ of the transitions between bands has a local peak of 23 at 3.0 eV. It is already over 1 at 0.3 eV, the lowest energy that is looked at, so no onset is given. A clear window, in which it stays under 1 just above the plasmon, is looked for only where the plasmon lies under 5 eV.", "The absorption of a small sphere of it in water has no strong, clear peak between 0.5 and 5 eV, but rises to 74 μm² per μm³ by 5 eV. The sphere's plasmon needs ε₁ near −3.5 and a small ε₂."]}, "run_times": {"this_property": ["r²SCAN single point with independent-particle optics (24 atoms, 6×6×6 k-mesh, 294 bands, k·p interpolation between the k-points): 3.8 min on 4 vCPUs (Intel Xeon)."]}}